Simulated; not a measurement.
{"formula": "Mg2CoRuGe2", "space_group": "Ibam", "property": "magnetic moments under pressure", "method": {"name": "r²SCAN, from cells of slightly less and more volume with the shape and atoms relaxed, at 0 K", "program": "dft", "known_error": "In our tests of r²SCAN on three strongly magnetic metals, the net moment's fall with pressure was within 12% of the measured one in two of them, but three times too small in YFe₂, and in 29 crystals whose d ln m/d ln V was 1 or more, another meta-GGA found no magnetic order in half, and typically differed by a factor of two in the rest."}, "notes": ["The remaining notes are on the crystal's structure and ground state.", "r²SCAN puts the magnetic metals Cr, Fe and Co too low in energy beside many of their compounds, so one that has been made can seem unstable, most of all where that element is among its competing phases.", "r²SCAN can give a metal moments that are too large, or that the real one lacks, and can choose the wrong order."], "values": {"log_moment_slope_with_log_volume": 5.62, "hydrostatic_bulk_modulus_GPa": 99.4}, "structure": {"cell": {"a": 5.678, "b": 11.891, "c": 5.821}, "sites": [["Mg", "8j", 0.2489, 0.1569, 0], ["Co", "4a", 0, 0, 0.25], ["Ru", "4b", 0.5, 0, 0.25], ["Ge", "8j", 0.2403, 0.8892, 0]], "relaxed_in": "r²SCAN", "starting_structure": "a calculated one from the Alexandria database"}, "ground_state": {"method": "r²SCAN", "program": "dft", "energy_above_hull_meV_per_atom": 2, "magnetic_order": "antiferromagnetic"}, "notes_on_the_results": {"notes": ["With 2% less and more volume (steps of 0.02 in ln V), and the shape and atoms relaxed, in the same magnetic order, the pressure changes by +2.08 and −1.89 GPa, which is a bulk modulus of 99.4 GPa. Each 1% of volume changes a by 0.30%, b by 0.29% and c by 0.41%.", "The integral of the spin density's size, which is 0.12 μB per atom, changes by −11.18% when squeezed and by +11.29% when stretched, so d ln m/d ln V is 5.62."]}, "run_times": {"this_property": ["r²SCAN relaxation in a fixed cell, 7 runs (24 atoms, 240 k-points, spin-polarised): from 1.8 min to 3.0 min (both of those: 4 steps) on 16 vCPUs, summing to 17 min."]}}